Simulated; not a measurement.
{"property": "binding energies and charge levels of a defect pair", "host": "α-Al₂O₃", "formula": "Al2O3", "space_group": "R-3c", "defect": "Si on a site of Al next to a vacancy of Al", "symbol": "Si_Al–v_Al", "method": "The defects' values and the gaps are calculated by DFT, and not measured. The main ones are the hybrid HSE06's, with PBE0's and r²SCAN's beside them where those were obtained. The program is the DFT code (and for some runs version 0.2.0), a plane-wave PAW code, at 420 eV, with one mean-value k-point in each supercell. In every functional the cell is held at r²SCAN's lattice, and the host's sites and the distances between them are r²SCAN's. At each charge r²SCAN relaxed many starts in the small cell (sites, bonds made or broken, spins and random moves), and the best of those in the main cell. HSE06 then relaxed the best few at the charges that might be stable, with further starts where a carrier might settle on one atom. PBE0, whose gap is wider, relaxed HSE06's lowest states again. Charged cells have Kumagai and Oba's correction (Phys. Rev. B 89, 195205), by our own code, with the static permittivity. Band edges are the perfect crystal's in the same functional, a hybrid's from a coarse mesh plus r²SCAN's change to a fine one, and they aren't shifted to the measured gap. As a check of the size, r²SCAN's lowest structures were relaxed again in the large cell. There is no spin–orbit coupling, dispersion term or vibrational energy. Each run's spin is collinear and fixed. Open shells with no net spin were tried only on dangling bonds in a covalent crystal, or where some moments had turned over by themselves. Holes on separate anions were mostly tried only with parallel spins, so their net spin is undecided.", "known_error": "Against 60 measured levels of pairs, most of them in Si and none a deep one in an oxide, this method's HSE06 missed by 0.09 eV on average and by at most 0.42, so close levels or spins may be in the wrong order, and 14 of the 60 came out metastable or at or beyond a band's edge. Against 18 measured binding energies HSE06 missed by 0.21 eV on average and by at most 0.74, nearly always binding too strongly. Other functionals' values weren't checked against measurements. Levels in wide-gap oxides and nitrides are probably less sure, since they move with the share of exact exchange. The large cell moved about 95% of r²SCAN's levels and bindings by 0.09 eV or less, though it tends to move a layered host's further. Searching 61 defects again, with three times the random moves, found a lower state in HSE06 for 5 of them, by 0.2 to 0.5 eV, and at 7 of 183 stable charges.", "definitions": "The two parts are nearest neighbours of their kinds of site, and an interstitial lies beside its partner or on an atom beside it. A binding energy is the separate parts' energy less the pair's, so it's positive where they attract. At a fixed charge the parts share it in the cheapest way that their counted states allow, which may leave a hole (h⁺) or an electron (e⁻) to the crystal. At a given Fermi level each has its own stable charge, and electrons come and go at that level. A neutral defect is the lowest of its neutral state and its charged ones with their carriers given to the crystal, at the band's edge or self-trapped. Each charge has the lowest sites, shape and spin that were found for it, so a level may join states on unlike sites. Levels are thermodynamic. Stable charges, structures and unlabelled values are HSE06's. A level at or just beyond an edge is of a localised state, and may lie inside the real gap, above all where HSE06's is too narrow. Another functional's values are for the same charges, from its own valence band, and may lie outside its own gap. They're left out where no such state was obtained in it, or its lowest isn't counted. A state isn't counted if a carrier has over 30% of its weight spread on the far half of the atoms, so shallow, hydrogen-like levels are missing, and such a donor or acceptor shows as charged across the gap. Nor is one in which the host breaks down at an extreme charge, by joining its anions with more holes than the parts bring or by further atoms leaving their sites, though most that have a milder charge's shape do count, as do most pairs with v_O at +2. Such states weren't searched in full. A state's energy is its cell's less the perfect cell's, with its electrons exchanged at the valence band's top and no reservoir for its atoms. Its nearest atoms are in Å from its middle. An atom's moment is the spin in its share of the cell, which can be a neighbour's dangling bond's. A small v is a vacancy.", "notes_with_values_in_HSE06_unless_they_name_another_method": ["Some of these results are doubtful; see the notes after them."], "band_gap_eV": {"HSE06": 8.11, "PBE0": 8.86, "r2SCAN": 7.14}, "binding_energies": {"at_fixed_charge": [{"reaction": "Si_Al(+1) + v_Al(+2) → Si_Al–v_Al(+3)", "binding_eV": {"HSE06": -0.41, "PBE0": -0.42}}, {"reaction": "Si_Al(+1) + v_Al(+1) → Si_Al–v_Al(+2)", "binding_eV": {"HSE06": 0.1, "PBE0": 0.1}}, {"reaction": "Si_Al(+1) + v_Al(0) → Si_Al–v_Al(+1)", "binding_eV": {"HSE06": 0.73, "PBE0": 0.73, "r2SCAN": 0.63, "r2SCAN_in_the_large_cell": 0.63}}, {"reaction": "Si_Al(+1) + v_Al(-1) → Si_Al–v_Al(0)", "binding_eV": {"HSE06": 1.06, "PBE0": 1.06, "r2SCAN": 1.05, "r2SCAN_in_the_large_cell": 1.06}}, {"reaction": "Si_Al(+1) + v_Al(-2) → Si_Al–v_Al(-1)", "binding_eV": {"HSE06": 1.37, "PBE0": 1.37, "r2SCAN": 1.35, "r2SCAN_in_the_large_cell": 1.3}}, {"reaction": "Si_Al(+1) + v_Al(-3) → Si_Al–v_Al(-2)", "binding_eV": {"HSE06": 1.62, "PBE0": 1.62, "r2SCAN": 1.64, "r2SCAN_in_the_large_cell": 1.55}}, {"reaction": "Si_Al(-1) + v_Al(-3) → Si_Al–v_Al(-4)", "binding_eV": {"HSE06": -0.37, "PBE0": -0.36, "r2SCAN": -0.28, "r2SCAN_in_the_large_cell": -0.11}}], "by_fermi_level_in_HSE06": [{"fermi_level": "the valence band's top", "reaction": "Si_Al(+1) + v_Al(+3) + e⁻ → Si_Al–v_Al(+3)", "binding_eV": {"HSE06": -0.43}}, {"fermi_level": "mid-gap", "reaction": "Si_Al(+1) + v_Al(-3) → Si_Al–v_Al(-2)", "binding_eV": {"HSE06": 1.62}}, {"fermi_level": "the conduction band's bottom", "reaction": "Si_Al(-3) + v_Al(-3) → Si_Al–v_Al(-4) + 2 e⁻", "binding_eV": {"HSE06": -0.95}}], "between_neutral_defects_in_HSE06": {"binding_eV": {"HSE06": 7.2}, "with_their_carriers_in_the_crystal": []}}, "stable_charges_in_HSE06": [3, 2, 1, 0, -1, -2, -4], "charge_transition_levels": [{"transition": "(+3/+2)", "above_valence_band_eV": {"HSE06": 0.2, "PBE0": 0.58}, "below_conduction_band_in_HSE06_eV": 7.9}, {"transition": "(+2/+1)", "above_valence_band_eV": {"HSE06": 0.47, "PBE0": 0.86}, "below_conduction_band_in_HSE06_eV": 7.64}, {"transition": "(+1/0)", "above_valence_band_eV": {"HSE06": 1.18, "PBE0": 1.57, "r2SCAN": 0.37, "r2SCAN_in_the_large_cell": 0.36}, "below_conduction_band_in_HSE06_eV": 6.92}, {"transition": "(0/-1)", "above_valence_band_eV": {"HSE06": 1.34, "PBE0": 1.72, "r2SCAN": 0.72, "r2SCAN_in_the_large_cell": 0.72}, "below_conduction_band_in_HSE06_eV": 6.77}, {"transition": "(-1/-2)", "above_valence_band_eV": {"HSE06": 1.65, "PBE0": 2.03, "r2SCAN": 1.02, "r2SCAN_in_the_large_cell": 1.0}, "below_conduction_band_in_HSE06_eV": 6.46}, {"transition": "(-2/-4)", "above_valence_band_eV": {"HSE06": 8.04, "PBE0": 8.42, "r2SCAN": 7.25, "r2SCAN_in_the_large_cell": 7.12}, "below_conduction_band_in_HSE06_eV": 0.07}], "levels_of_metastable_charges_between": [{"transition": "(-3/-4)", "above_valence_band_eV": {"HSE06": 7.59, "r2SCAN": 6.84}, "below_conduction_band_in_HSE06_eV": 0.52}], "parts_alone": {"Si_Al": {"stable_charges_in_HSE06": [1, -1, -2, -3], "charge_transition_levels": [{"transition": "(+1/-1)", "above_valence_band_eV": {"HSE06": 7.04, "PBE0": 7.43, "r2SCAN": 6.29, "r2SCAN_in_the_large_cell": 6.29}, "below_conduction_band_in_HSE06_eV": 1.06}, {"transition": "(-1/-2)", "above_valence_band_eV": {"HSE06": 7.74, "PBE0": 8.12, "r2SCAN": 6.89, "r2SCAN_in_the_large_cell": 6.83}, "below_conduction_band_in_HSE06_eV": 0.37}, {"transition": "(-2/-3)", "above_valence_band_eV": {"HSE06": 7.89, "PBE0": 8.27, "r2SCAN": 7.28, "r2SCAN_in_the_large_cell": 7.34}, "below_conduction_band_in_HSE06_eV": 0.22}], "levels_of_metastable_charges_between": [{"transition": "(+1/0)", "above_valence_band_eV": {"HSE06": 7.66, "r2SCAN": 6.78}, "below_conduction_band_in_HSE06_eV": 0.45}, {"transition": "(0/-1)", "above_valence_band_eV": {"HSE06": 6.43, "r2SCAN": 5.79}, "below_conduction_band_in_HSE06_eV": 1.68}]}, "v_Al": {"stable_charges_in_HSE06": [3, 2, 1, 0, -1, -2, -3], "charge_transition_levels": [{"transition": "(+3/+2)", "above_valence_band_eV": {"HSE06": 0.02, "PBE0": 0.39}, "below_conduction_band_in_HSE06_eV": 8.09}, {"transition": "(+2/+1)", "above_valence_band_eV": {"HSE06": 0.72, "PBE0": 1.1}, "below_conduction_band_in_HSE06_eV": 7.39}, {"transition": "(+1/0)", "above_valence_band_eV": {"HSE06": 1.1, "PBE0": 1.48, "r2SCAN": 0.3, "r2SCAN_in_the_large_cell": 0.31}, "below_conduction_band_in_HSE06_eV": 7.01}, {"transition": "(0/-1)", "above_valence_band_eV": {"HSE06": 1.52, "PBE0": 1.9, "r2SCAN": 0.79, "r2SCAN_in_the_large_cell": 0.79}, "below_conduction_band_in_HSE06_eV": 6.59}, {"transition": "(-1/-2)", "above_valence_band_eV": {"HSE06": 1.65, "PBE0": 2.03, "r2SCAN": 1.02, "r2SCAN_in_the_large_cell": 0.95}, "below_conduction_band_in_HSE06_eV": 6.46}, {"transition": "(-2/-3)", "above_valence_band_eV": {"HSE06": 1.89, "PBE0": 2.27, "r2SCAN": 1.31, "r2SCAN_in_the_large_cell": 1.26}, "below_conduction_band_in_HSE06_eV": 6.21}]}}, "states": [{"method": "HSE06", "charge": 4, "stable_for_fermi_levels_eV": null, "net_spin_μB": 4, "structure": "One Si lies on a 6-fold site of Al, with 5 O at 1.66 to 1.91 Å. A 6-fold site of Al is empty, 2.77 Å from the Si. Of the host's other atoms, these have drawn together: O–O from 2.73 to 1.31 Å. Of the host's other atoms, these have drawn apart: O–Al from 1.97 to 3.03 Å. Its largest moments, in μB, are 0.79 on O, 0.77 on O, 0.68 on O, 0.55 on O, 0.38 on O and 0.25 on O.", "energy_eV": {"HSE06": 449.748}, "of_which_Kumagai_Oba_correction_eV": 2.135}, {"method": "HSE06", "charge": 3, "stable_for_fermi_levels_eV": [0.0, 0.2], "net_spin_μB": 3, "structure": "One Si lies on a 6-fold site of Al, with 5 O at 1.68 to 1.80 Å. A 6-fold site of Al is empty, 2.65 Å from the Si. Of the host's other atoms, these have drawn together: O–O from 2.73 to 1.31 Å. Of the host's other atoms, these have drawn apart: O–Al from 1.97 to 3.04 Å. Its largest moments, in μB, are 0.79 on O, 0.77 on O, 0.56 on O and 0.35 on O.", "energy_eV": {"HSE06": 449.346}, "of_which_Kumagai_Oba_correction_eV": 1.091, "nearest_atoms": ["Si 0.11 -0.02 1.32", "O -1.20 -0.96 -1.46", "O 1.53 -0.08 2.22", "O 0.66 -1.26 0.22", "O 0.60 1.20 0.16", "O -0.84 1.30 2.04", "O -1.63 -0.25 -0.45", "O -0.95 -1.27 2.08", "O 1.76 0.14 -2.18", "O -1.19 1.60 -2.24"], "next_state_found": {"method": "HSE06", "higher_by_eV": {"HSE06": 0.22}, "net_spin_μB": 3, "structure": "One Si lies on a 6-fold site of Al, with 6 O at 1.72 to 1.88 Å. A 6-fold site of Al is empty, 3.56 Å from the Si. Its largest moments, in μB, are 0.81 on O, -0.79 on O, 0.79 on O, 0.78 on O, 0.73 on O and 0.20 on O. With opposed moments it may be a broken-symmetry stand-in, in which case the true spin state and the gaps to other spins may differ."}}, {"method": "HSE06", "charge": 2, "stable_for_fermi_levels_eV": [0.2, 0.47], "net_spin_μB": 2, "structure": "One Si lies on a 6-fold site of Al, with 5 O at 1.72 to 1.81 Å. A 6-fold site of Al is empty, 2.58 Å from the Si. Of the host's other atoms, these have drawn together: O–O from 2.73 to 1.47 Å. Of the host's other atoms, these have drawn apart: O–Al from 1.97 to 2.93 Å. Its largest moments, in μB, are 0.79 on O and 0.78 on O.", "energy_eV": {"HSE06": 449.549}, "of_which_Kumagai_Oba_correction_eV": 0.391, "nearest_atoms": ["Si 0.09 -0.02 1.28", "O -1.14 -1.03 -1.51", "O 1.53 -0.07 2.23", "O 0.70 -1.26 0.25", "O 0.64 1.23 0.18", "O -0.82 1.31 2.05", "O -0.93 -1.27 2.11", "O -1.60 -0.28 -0.33", "O 1.78 0.15 -2.15", "O -1.15 1.58 -2.19"], "next_state_found": {"method": "HSE06", "higher_by_eV": {"HSE06": 0.22}, "net_spin_μB": 2, "structure": "One Si lies on a 6-fold site of Al, with 6 O at 1.76 to 1.93 Å. A 6-fold site of Al is empty, 2.55 Å from the Si. Its largest moments, in μB, are -0.79 on O, 0.79 on O, 0.78 on O and 0.77 on O. With opposed moments it may be a broken-symmetry stand-in, in which case the true spin state and the gaps to other spins may differ."}}, {"method": "HSE06", "charge": 1, "stable_for_fermi_levels_eV": [0.47, 1.18], "net_spin_μB": 3, "structure": "One Si lies on a 6-fold site of Al, with 6 O at 1.77 to 1.87 Å. A 6-fold site of Al is empty, 2.45 Å from the Si. Its largest moments, in μB, are 0.78 on O, 0.78 on O and 0.78 on O.", "energy_eV": {"HSE06": 450.018}, "of_which_Kumagai_Oba_correction_eV": 0.031, "nearest_atoms": ["Si 0.00 0.00 -1.22", "O 0.74 1.27 -0.24", "O 0.73 -1.27 -0.24", "O -1.47 0.01 -0.24", "O 1.57 0.09 -2.24", "O -0.86 1.31 -2.24", "O -0.70 -1.40 -2.24", "O -0.83 1.68 2.08", "O 1.87 -0.12 2.08", "O -1.04 -1.56 2.08"], "next_state_found": {"method": "HSE06", "higher_by_eV": {"HSE06": 0.0}, "net_spin_μB": 1, "structure": "One Si lies on a 6-fold site of Al, with 6 O at 1.77 to 1.87 Å. A 6-fold site of Al is empty, 2.45 Å from the Si. Its largest moments, in μB, are -0.78 on O, 0.78 on O and 0.78 on O. With opposed moments it may be a broken-symmetry stand-in, in which case the true spin state and the gaps to other spins may differ."}}, {"method": "HSE06", "charge": 0, "stable_for_fermi_levels_eV": [1.18, 1.34], "net_spin_μB": 2, "structure": "One Si lies on a 6-fold site of Al, with 6 O at 1.75 to 1.88 Å. A 6-fold site of Al is empty, 2.45 Å from the Si. Its largest moments, in μB, are 0.79 on O and 0.79 on O.", "energy_eV": {"HSE06": 451.2}, "of_which_Kumagai_Oba_correction_eV": 0, "nearest_atoms": ["Si 0.00 0.00 -1.22", "O 0.74 1.26 -0.26", "O -1.47 -0.01 -0.26", "O 0.73 -1.28 -0.25", "O 1.57 0.09 -2.24", "O -0.87 1.31 -2.25", "O -0.70 -1.41 -2.24", "O -0.75 1.58 2.11", "O 1.86 -0.11 2.09", "O -1.03 -1.55 2.09"], "next_state_found": {"method": "HSE06", "higher_by_eV": {"HSE06": 0.07}, "net_spin_μB": 2, "structure": "One Al lies between the sites, with 6 O at 1.91 to 1.93 Å. One Si lies on a 6-fold site of Al, with 6 O at 1.75 to 1.89 Å. A 6-fold site of Al is empty, 1.92 Å from the Al and 6.28 Å from the Si. A 6-fold site of Al is empty, 1.93 Å from the Al and 2.43 Å from the Si. The two empty sites are 3.85 Å apart. Those two atoms are 4.36 Å apart. Its largest moments, in μB, are 0.81 on O and 0.79 on O."}}, {"method": "HSE06", "charge": -1, "stable_for_fermi_levels_eV": [1.34, 1.65], "net_spin_μB": 1, "structure": "One Al lies between the sites, with 6 O at 1.91 to 1.93 Å. One Si lies on a 6-fold site of Al, with 6 O at 1.75 to 1.88 Å. A 6-fold site of Al is empty, 1.92 Å from the Al and 6.28 Å from the Si. A 6-fold site of Al is empty, 1.93 Å from the Al and 2.43 Å from the Si. The two empty sites are 3.85 Å apart. Those two atoms are 4.36 Å apart. Its largest moments, in μB, are 0.80 on O.", "energy_eV": {"HSE06": 452.537}, "of_which_Kumagai_Oba_correction_eV": 0.294, "nearest_atoms": ["Al 0.00 0.00 -1.09", "Si -0.01 0.00 3.27", "O -1.47 0.00 2.31", "O 0.73 1.27 2.31", "O 0.73 -1.27 2.31", "O -0.87 -1.31 4.29", "O -0.70 1.41 4.29", "O 1.57 -0.10 4.29", "O 0.74 1.47 -2.08", "O 1.65 0.12 -0.11", "O -1.64 -0.11 -2.06", "O -0.91 1.37 -0.12", "O -0.72 -1.48 -0.12", "O 0.94 -1.37 -2.06", "O -0.74 -1.32 -4.46", "O -0.74 1.31 -4.47", "O 1.60 -0.03 -4.49", "Al -0.07 -0.01 -5.56"], "next_state_found": {"method": "HSE06", "higher_by_eV": {"HSE06": 0.27}, "net_spin_μB": 1, "structure": "One Si lies on a 6-fold site of Al, with 6 O at 1.74 to 1.88 Å. A 6-fold site of Al is empty, 2.45 Å from the Si. Its largest moments, in μB, are 0.79 on O."}}, {"method": "HSE06", "charge": -2, "stable_for_fermi_levels_eV": [1.65, 8.04], "net_spin_μB": 0, "structure": "One Al lies between the sites, with 6 O at 1.91 to 1.92 Å. One Si lies on a 6-fold site of Al, with 6 O at 1.76 to 1.87 Å. A 6-fold site of Al is empty, 1.92 Å from the Al and 6.29 Å from the Si. A 6-fold site of Al is empty, 1.93 Å from the Al and 2.44 Å from the Si. The two empty sites are 3.85 Å apart. Those two atoms are 4.37 Å apart.", "energy_eV": {"HSE06": 454.182}, "of_which_Kumagai_Oba_correction_eV": 0.895, "nearest_atoms": ["Al 0.00 0.00 -1.10", "Si 0.00 0.00 3.28", "O 0.74 -1.27 2.31", "O 0.73 1.27 2.31", "O -1.47 0.00 2.31", "O 1.57 -0.10 4.29", "O -0.87 -1.31 4.29", "O -0.70 1.41 4.29", "O -0.73 -1.49 -0.12", "O 1.65 0.11 -0.12", "O -0.92 1.37 -0.12", "O -1.65 -0.12 -2.05", "O 0.73 1.49 -2.05", "O 0.93 -1.37 -2.05", "O -0.78 1.33 -4.45", "O 1.55 0.01 -4.45", "O -0.76 -1.34 -4.45", "Al 0.00 0.00 -5.45"]}, {"method": "HSE06", "charge": -3, "stable_for_fermi_levels_eV": null, "net_spin_μB": 1, "structure": "One Al lies between the sites, with 6 O at 1.91 to 1.92 Å. One Si lies 0.45 Å from a 6-fold site of Al, with 3 O at 1.72 Å. A 6-fold site of Al is empty, 1.91 Å from the Al and 6.05 Å from the Si. A 6-fold site of Al is empty, 1.94 Å from the Al and 2.20 Å from the Si. The two empty sites are 3.85 Å apart. Those two atoms are 4.14 Å apart. Its largest moments, in μB, are 0.53 on Si, 0.10 on O, 0.10 on O and 0.10 on O.", "energy_eV": {"HSE06": 462.668}, "of_which_Kumagai_Oba_correction_eV": 1.672}, {"method": "HSE06", "charge": -4, "stable_for_fermi_levels_eV": [8.04, 8.11], "net_spin_μB": 0, "structure": "One Al lies between the sites, with 6 O at 1.85 to 1.97 Å. One Si lies between the sites, with 3 O at 1.65 to 1.74 Å. A 6-fold site of Al is empty, 1.95 Å from the Al and 2.82 Å from the Si. A 6-fold site of Al is empty, 1.90 Å from the Al and 5.40 Å from the Si. A 6-fold site of Al is empty, 4.96 Å from the Al and 1.34 Å from the Si. Those two atoms are 3.89 Å apart.", "energy_eV": {"HSE06": 470.256}, "of_which_Kumagai_Oba_correction_eV": 2.85, "nearest_atoms": ["Al 0.95 0.57 -1.39", "Si -1.38 -0.83 1.39", "O 0.14 -0.89 2.01", "O -2.32 0.55 1.85", "O -2.20 -2.29 1.87", "O -0.63 0.85 -0.47", "O 2.59 0.43 -2.32", "O 0.00 -0.82 -2.28", "O 1.87 1.94 -0.41", "O 1.66 -0.96 -0.39", "O 0.23 2.08 -2.38", "O 2.42 0.52 2.01", "O -0.61 0.56 -4.68", "O -2.97 -0.84 4.16", "O -0.64 0.50 4.14", "O 1.70 -0.80 -4.71", "O 1.73 1.87 -4.72", "O 0.16 1.88 1.99", "O -0.69 -2.21 4.21", "Al -1.45 -0.87 -0.95", "Al 0.92 0.53 -5.73", "Al -1.40 -0.81 5.19", "Al 0.85 0.53 3.08", "O -0.42 -2.45 -0.35", "Al 3.15 1.80 1.05"], "next_state_found": {"method": "HSE06", "higher_by_eV": {"HSE06": 0.04}, "net_spin_μB": 0, "structure": "One Al lies between the sites, with 6 O at 1.85 to 1.95 Å. One Si lies 0.51 Å from a 6-fold site of Al, with 3 O at 1.66 to 2.00 Å. A 6-fold site of Al is empty, 2.01 Å from the Al and 2.33 Å from the Si. A 6-fold site of Al is empty, 1.84 Å from the Al and 4.94 Å from the Si. The two empty sites are 3.85 Å apart. Those two atoms are 3.43 Å apart."}}, {"method": "HSE06", "charge": -5, "stable_for_fermi_levels_eV": null, "net_spin_μB": 1, "structure": "One Al lies between the sites, with 6 O at 1.87 to 1.97 Å. One Si lies 0.95 Å from a 6-fold site of Al, with 3 O at 1.71 to 2.06 Å. A 6-fold site of Al is empty, 1.95 Å from the Al and 2.92 Å from the Si. A 6-fold site of Al is empty, 1.90 Å from the Al and 5.72 Å from the Si. The two empty sites are 3.85 Å apart. Those two atoms are 4.14 Å apart. Its largest moments, in μB, are 0.55 on Si.", "energy_eV": {"HSE06": 479.001}, "of_which_Kumagai_Oba_correction_eV": 4.126}, {"method": "HSE06", "charge": -6, "stable_for_fermi_levels_eV": null, "net_spin_μB": 0, "structure": "One Al lies between the sites, with 6 O at 1.87 to 1.99 Å. One Si lies between the sites, with 2 O at 1.70 to 1.80 Å and 1 Al at 2.27 Å. One Al lies between the sites, with 4 O at 1.72 to 1.95 Å and 1 Si at 2.27 Å. A 6-fold site of Al is empty, 1.95 Å from the Al, 2.95 Å from the Si and 4.31 Å from the Al. A 6-fold site of Al is empty, 1.90 Å from the Al and 5.69 Å from the Si. A 6-fold site of Al is empty, 4.95 Å from the Al, 1.02 Å from the Si and 1.62 Å from the Al. A 6-fold site of Al is empty, 6.60 Å from the Al, 3.26 Å from the Si and 1.39 Å from the Al.", "energy_eV": {"HSE06": 487.088}, "of_which_Kumagai_Oba_correction_eV": 5.789}], "search": {"charges_tried": [-6, -5, -4, -3, -2, -1, 0, 1, 2, 3, 4], "r2SCAN_relaxations_in_the_small_cell": 811, "r2SCAN_relaxations_in_the_main_cell": 88, "HSE06_relaxations": 60}, "host_crystal": {"lattice": "relaxed in r²SCAN", "primitive_cell_Å": ["-4.7587 0.0000 0.0000", "2.3794 -4.1212 0.0000", "-2.3794 1.3737 4.3315"], "atoms_Å": ["Al -4.7587 0.0000 1.9243", "Al 0.0000 -2.7474 2.4072", "Al -2.3794 -1.3737 0.2415", "Al -2.3794 -1.3737 4.0901", "O -3.3008 0.0000 3.2487", "O -1.4579 -2.7474 1.0829", "O -3.1083 -2.8586 3.2487", "O -1.6504 0.1112 1.0829", "O -0.7289 -1.2626 3.2487", "O -4.0298 -1.4849 1.0829"], "static_permittivity_in_r2SCAN_xx_yy_zz": [9.3, 9.3, 11.3], "supercells": {"small": {"atoms": 80, "nearest_image_Å": 9.5}, "main": {"atoms": 190, "nearest_image_Å": 12.7, "matrix": [[-2, -3, -1], [0, 2, -1], [3, 0, -1]], "k_point": [0.23, -0.23, -0.25]}, "large": {"atoms": 380, "nearest_image_Å": 16.1}}}, "notes_on_the_results": {"notes_with_values_in_HSE06_unless_they_name_another_method": ["Si_Al–v_Al(+3) is metastable: in r²SCAN the same atoms are 0.63 eV lower as another defect, which isn't counted and wasn't itself searched. There: One O lies 0.87 Å from a 6-fold site of Al, with 2 O at 1.38 to 1.45 Å. One Si lies on a 6-fold site of Al, with 6 O at 1.70 to 1.89 Å. A 4-fold site of O is empty, 1.74 Å from the O and 4.37 Å from the Si. Those two atoms are 4.12 Å apart. Its largest moments, in μB, are 0.41 on O, 0.18 on O and 0.14 on O.", "Si_Al–v_Al(+3) has more bonds between the host's anions than at -2, so its further holes may be held by the rearranged host as much as by the defect.", "Si_Al–v_Al(+2) is metastable: in r²SCAN the same atoms are 0.51 eV lower as another defect, which isn't counted and wasn't itself searched. There: One O lies 0.88 Å from a 6-fold site of Al, with 2 O at 1.46 to 1.47 Å. One Si lies on a 6-fold site of Al, with 6 O at 1.76 to 1.87 Å. A 4-fold site of O is empty, 1.72 Å from the O and 3.69 Å from the Si. Those two atoms are 3.34 Å apart.", "Si_Al–v_Al(+2) has more bonds between the host's anions than at -2, so its further holes may be held by the rearranged host as much as by the defect.", "Si_Al–v_Al(+1) has another spin within 0.1 eV, so its spin is undecided.", "Si_Al–v_Al(-4) moves, in r²SCAN, by -0.29 eV in the large cell, so its energy isn't converged with the size.", "Si_Al–v_Al(-4) has a charge correction of 2.9 eV, so its energy is less sure.", "Si_Al–v_Al(-4) fits a point charge poorly, so its correction may be off by 0.2 eV, by a rough estimate.", "In r²SCAN, at some Fermi levels, the atoms of Si_Al–v_Al are lower as another defect of charge +2, which isn't counted. There: One O lies 0.88 Å from a 6-fold site of Al, with 2 O at 1.46 to 1.47 Å. One Si lies on a 6-fold site of Al, with 6 O at 1.76 to 1.87 Å. A 4-fold site of O is empty, 1.72 Å from the O and 3.69 Å from the Si. Those two atoms are 3.34 Å apart.", "Si_Al(-2) has more electrons than such parts usually hold, near the conduction band, so some may be the host's own.", "Si_Al(-3) has more electrons than such parts usually hold, near the conduction band, so some may be the host's own.", "v_Al(+3) is metastable: in r²SCAN the same atoms are 0.75 eV lower as another defect, which isn't counted and wasn't itself searched. There: One O lies 0.86 Å from a 6-fold site of Al, with 2 O at 1.38 to 1.45 Å. A 4-fold site of O is empty, 1.73 Å from the O. Its largest moments, in μB, are 0.49 on O, 0.44 on O, 0.20 on O and 0.14 on O.", "v_Al(+3) has another spin within 0.1 eV, so its spin is undecided.", "v_Al(+3) has more bonds between the host's anions than at -3, so its further holes may be held by the rearranged host as much as by the defect.", "v_Al(+2) is metastable: in r²SCAN the same atoms are 0.35 eV lower as another defect, which isn't counted and wasn't itself searched. There: One O lies 0.87 Å from a 6-fold site of Al, with 2 O at 1.38 to 1.45 Å. A 4-fold site of O is empty, 1.74 Å from the O. Its largest moments, in μB, are 0.41 on O, 0.17 on O and 0.13 on O.", "v_Al(+2) has more bonds between the host's anions than at -3, so its further holes may be held by the rearranged host as much as by the defect.", "v_Al(+1) has more bonds between the host's anions than at -3, so its further holes may be held by the rearranged host as much as by the defect.", "v_Al(0) has another spin within 0.1 eV, so its spin is undecided.", "In r²SCAN, at some Fermi levels, the atoms of v_Al are lower as another defect of charge +2, which isn't counted. There: One O lies 0.87 Å from a 6-fold site of Al, with 2 O at 1.38 to 1.45 Å. A 4-fold site of O is empty, 1.74 Å from the O. Its largest moments, in μB, are 0.41 on O, 0.17 on O and 0.13 on O."]}, "run_times": ["search of many r²SCAN relaxations, four at a time, in the small cell, 16 runs (79 to 80 atoms): 458 to 1,532 s each on 16 vCPUs (AMD EPYC).", "r²SCAN relaxation, in the main cell, 89 runs: 32 to 556 s each on 8 vCPUs (AMD EPYC, Intel Xeon).", "HSE06 band edges, in the primitive cell (10 atoms): 9 s on 32 vCPUs (AMD EPYC).", "r²SCAN band edges, in the primitive cell, 2 runs (10 atoms): 8 to 29 s each on 32 vCPUs (AMD EPYC).", "HSE06 relaxation, in the main cell, 61 runs: 5 to 25 s each on one H100.", "r²SCAN relaxation, in the large cell: 32 s on 32 vCPUs (AMD EPYC).", "r²SCAN relaxation, in the large cell, 7 runs: 5 to 10 s each on one H100.", "PBE0 relaxation, in the main cell, 8 runs: 5 to 8 s each on one H100.", "PBE0 band edges, in the primitive cell (10 atoms): 10 s on 32 vCPUs (AMD EPYC)."]}